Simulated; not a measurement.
{"formula": "Zr4PdCu3", "space_group": "Cm", "property": "Bader charges", "method": {"name": "r²SCAN, with Bader's analysis of the density", "program": "our DFT code", "known_error": "In our tests on over 100 crystals, our DFT code's and VASP's mean charges of an element differed by 0.01 e in the median, and by about 0.3 e at most, in perchlorates, where our DFT code's match a calculation with all the electrons."}, "notes": ["Sites are numbered by element in the order of the structure's list, and are given only where an element's atoms differ by 0.05 e or more.", "A Bader charge is not an oxidation state: in a salt it's usually smaller, and in an alloy it also counts how the atoms share the space.", "Our own script averages the atoms' charges, and gives any maximum of the density on a bond between two like atoms of a non-metal or metalloid to those atoms.", "Electrons between the atoms, as in an electride, count as an atom's unless the density has a maximum there."], "structure": {"cell": {"a": 6.672, "b": 8.359, "c": 5.249, "beta": 103.34}, "sites": [["Zr", "2a", 0, 0, 0], ["Zr", "2a", 0.4921, 0, 0.0262], ["Zr", "4b", 0.1263, 0.2807, 0.6046], ["Pd", "2a", 0.8846, 0, 0.4584], ["Cu", "2a", 0.3041, 0, 0.47], ["Cu", "4b", 0.2805, 0.2459, 0.1558]], "relaxed_in": "r²SCAN", "starting_structure": "a calculated one, made by putting other elements into a structure from the Materials Project or the Crystallography Open Database and relaxing it with the learned potential PET-OMat"}, "values": {"mean_charges_e": {"Zr": 1.33, "Pd": -1.7, "Cu": -1.2}, "charges_of_unlike_sites_e": {"Zr1": 1.39, "Zr2": 1.21, "Zr3": 1.36}, "mean_basin_volumes_Å3": {"Zr": 16.0, "Pd": 22.4, "Cu": 18.7}}, "ground_state": {"method": "r²SCAN", "program": "our DFT code", "energy_above_hull_meV_per_atom": 30, "magnetic_order": "none"}, "run_times": {"this_property": ["Our DFT code, r²SCAN single point with Bader charges (8 atoms, 640 k-points): 29 s on 16 vCPUs (AMD EPYC)."]}}